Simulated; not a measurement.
{"formula": "Ca2RhO4", "space_group": "Pbam", "property": "orbital make-up of the electronic states", "method": {"name": "r²SCAN, with Löwdin's projections of the states", "program": "our DFT code", "known_error": "In our tests on 61 crystals, our DFT code and VASP agreed within 0.05 eV on a centre and 1 point on a share nine times in ten, but another choice of orbitals often changes a share by 10 to 60% of itself, and typically moves a centre by 0.1 eV, or by 0.3 for an early metal's d and 0.7 for a metal's p."}, "notes": ["Our DFT code projects the states on free atoms' orbitals, made orthogonal by Löwdin's method, and our own script averages over energy, so counts and shares are approximate.", "A shell's centre is the mean energy of the middle 80% of its filled states, over all its element's atoms, and its marks are the means around their 10% and 90% points. Its count includes its share of the bonds, so a formally empty shell has one too.", "What a shell has below the lowest energy that is counted, as in the 2s bands of N, O and F, is left out, so its count can be short.", "Energies are from the Fermi level, and states are counted down to −12 eV. A shell may have gaps between its marks, so its centre is a mean and needn't be a level. Weight in a distant band can pull a mark far out, and the centre too.", "Densities of states are of both spins, and are converged to about 5%, except beside narrow peaks and in dips. Those at the Fermi level are averaged over about 0.1 eV, so beside a steep edge they take in its tail.", "The rest of the states lies in shells that aren't named, such as most elements' outer s, or in no orbital, as between the atoms. Most metals' empty p shells aren't projected on, so their neighbours' counts and shares take in part of that weight.", "The empty d shell of Ca is projected on for the shares, and not for the counts.", "The d shell of Ca is wide enough to take in part of the neighbours' states, so its weight at the Fermi level can be too high.", "The remaining notes are on the crystal's structure and ground state.", "Without a U, r²SCAN can turn an insulating oxide or halide with moments into a metal.", "r²SCAN can give a metal moments that are too large, or that the real one lacks, and can choose the wrong order."], "caution": "The crystal's structure or ground state is in some doubt; see the notes after the results.", "values": {"filled_shells": {"Rh 4d": {"electrons_per_atom": 7.0, "centre_eV": -3.23, "lower_mark_eV": -5.8, "upper_mark_eV": -0.4}, "O 2p": {"electrons_per_atom": 5.1, "centre_eV": -3.27, "lower_mark_eV": -5.5, "upper_mark_eV": -1.4}}, "states_at_the_fermi_level_per_eV_per_atom": 0.2, "mean_states_per_eV_per_atom_in_ranges_from_the_fermi_level": {"−1.5 to 0 eV": 0.46, "−0.3 to 0 eV": 0.45, "0 to 0.3 eV": 0.3, "0 to 1.5 eV": 0.095}, "shares_at_the_fermi_level_percent": {"Rh 4d": 59, "O 2p": 36, "Ca 3d": 3, "the rest": 3}, "states_at_the_fermi_level_per_eV_per_atom_of_its_element": {"Ca 3d": 0.018, "Rh 4d": 0.82, "O 2p": 0.13}}, "structure": {"cell": {"a": 5.701, "b": 9.389, "c": 3.206}, "sites": [["Ca", "4g", 0.0829, 0.3172, 0], ["Rh", "2b", 0, 0, 0.5], ["O", "4g", 0.2124, 0.0475, 0], ["O", "4h", 0.1302, 0.8033, 0.5]], "relaxed_in": "r²SCAN", "starting_structure": "a calculated one from the Alexandria database"}, "ground_state": {"method": "r²SCAN", "program": "our DFT code", "energy_above_hull_meV_per_atom": 16, "magnetic_order": "ferromagnetic", "kind_of_order_is_decided_in_this_method": false}, "notes_on_the_results": {"notes": ["Within 1.5 eV of the Fermi level the density of states, per eV and atom and averaged over about 0.1 eV, is highest (0.87) at −0.95 eV. It stays above half of that from −1.13 to −0.53 eV. Unaveraged, it is under 0.002, as in a gap or a very light band, from about +0.63 to +1.48 eV.", "The remaining notes are on the crystal's structure and ground state.", "The magnetic order is undecided, since the lowest states are too close to rank with confidence.", "The ground state leaves out spin–orbit coupling, which is strong on Rh, and can change or remove the moments, and with them the order and any gap."]}, "run_times": {"this_property": ["Our DFT code, r²SCAN single point with density of states, 2 runs (14 atoms, 264 k-points, 1,680-point k-mesh for the density of states, spin-polarised): 48 to 60 s each on 16 vCPUs (AMD EPYC).", "Of these, the runs added for the analysis of the shells (methods run: r²SCAN) used 13 vCPU-minutes.", "Of these, the runs added for the analysis of the Fermi level (methods run: r²SCAN) used 16 vCPU-minutes.", "A calculation may also rest on runs that weren't added for it."]}}